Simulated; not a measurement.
{"material": "amorphous SiO₂/largely crystalline HfO₂ with an oxide layer of 75% Y and 25% Li", "family": "dipole layers between amorphous silica and largely crystalline hafnia", "design": {"dopant": "Li", "codopant": "Y", "share": 75}, "added_cations_1e14_per_cm2": {"Li": 1.81, "Y": 5.44}, "method": "Learned potentials made this structure. NEP89 quenched the two films, and PET-MAD relaxed them, and then, with every mass set to 25 u, melted the middle of the stack at 5000 K, held it at 3200 K for 4.5 ps, cooled it to 1400 K in 9 ps and then to 100 K, and relaxed it. r²SCAN at 500 eV (PAW, Γ point, dipole correction) then relaxed it for up to 12 steps, towards 0.12 eV/Å. Atoms tagged 0 stayed where the potentials put them, and those tagged 2 moved as one body. The undoped stacks' and crystalline oxides' values were calculated beforehand in the DFT code, with the same PAW files. A threshold shift is the vacuum step of a blank, which is the same stack with a layer of HfO₂, less this stack's.", "check_against_measurements": "This method missed its check: for six elements, differences between mean shifts were 0.32 V off, where 0.25 was allowed and predicting no change gives 0.44. That supports a large change's direction, and not its size. The other quantities are unchecked. No measured shift was compared for Li. Measured with Y alone, in other stacks: −0.14 V for 0.1 nm of its oxide, and −0.22 V for 0.7 nm (Zheng et al., IEEE Transactions on Electron Devices, 2022).", "limits": "There is no silicon channel, gate metal or fixed charge, and the layer was put at the interface by hand. The potentials have no explicit long-range electrostatics. PET-MAD's energies favour large dipoles more than r²SCAN's do, so it probably exaggerates differences between layers. The slab's free faces can set its gap. The melt's height is fixed by an assumed volume for each oxide, which the added thickness mostly repeats.", "note": "This is one small glass. Its step scatters from glass to glass by 0.6 to 1.2 V, depending on the layer, so only the mean of many is a prediction. A state's shares are as the DFT code divides it among the atoms, and another division would give other shares.", "zero_of_the_shifts": "The blank only adds HfO₂ to HfO₂, which should shift nothing, yet its vacuum step lies 0.26 ± 0.05 V from that of the stack with no layer, for an unknown cause. So the zero of these shifts is unsure by about that much, and those from the blank were mostly more negative than the measured ones.", "threshold_shift_of_all_cells_V": {"mean": -0.529, "standard_error": 0.073, "cells": 128, "mean_from_the_stack_with_no_layer": -0.265}, "r2SCAN": {"vacuum_step_hafnia_less_silica_eV": -0.21, "slab_gap_eV": 4.117, "highest_filled_state_shares": {"Si": 0.0, "O": 0.92, "Hf": 0.08, "Li": 0.0, "Y": 0.0}, "lowest_empty_state_shares": {"Si": 0.08, "O": 0.57, "Hf": 0.03, "Li": 0.02, "Y": 0.3}, "threshold_shift_V": -1.263, "largest_force_left_eV_per_angstrom": 0.091, "dopants": {"Li": {"effective_coordination_number": 3.64, "oxygen_bond_angstrom": 2.081, "share_of_its_oxygens_on_Si": 0.88, "share_of_its_oxygens_on_Hf": 0.25}, "Y": {"effective_coordination_number": 5.0, "oxygen_bond_angstrom": 2.234, "share_of_its_oxygens_on_Si": 0.33, "share_of_its_oxygens_on_Hf": 0.67}}, "Si_O_Si_bridges": 42, "oxygens_on_one_Si": 12, "O_O_bonds": 0}, "structure_from_the_learned_potentials": {"cell_angstrom": [10.5, 10.5, 29.0], "elements": "Si Si O O O O O Si O O Si O O O Si O O O Si O O Si Si O O O O Si O O O O Si O Si O Si O Si O O O O O Si O Si Si Si O O Si Si O O O O O O Si O O O O O Si O Si Si O Si O O O O Hf O Hf Hf Hf O O O O O O Hf Hf Hf O O O Hf Hf Hf O O O O O Hf O O O O Hf Hf O O Hf O Hf O O O Hf Hf O O O Hf Hf O O Hf O Hf Hf O Hf O Hf O O O O O O O O O O O O Li O O Y Y O O Li Y O O Y Y O O Y O O", "tags": "000111010100000011001001000110110001111011011111100000000101101100010110222122122112112112122112112122221111222212121212121111222122111111112222111111111111111111", "positions_angstrom": [[7.484, 8.54, 6.382], [7.099, 0.85, 6.371], [1.597, 6.34, 6.04], [4.857, 5.105, 14.796], [3.946, 5.726, 11.495], [8.356, 0.25, 11.699], [4.735, 9.194, 9.049], [2.288, 0.091, 11.151], [6.748, 2.186, 5.504], [0.811, 0.811, 10.955], [2.865, 2.581, 6.507], [6.34, 3.605, 7.615], [8.898, 7.745, 6.429], [1.711, 3.65, 6.07], [1.023, 4.974, 6.682], [5.766, 0.5, 7.271], [3.879, 2.856, 13.404], [9.104, 5.584, 12.594], [5.43, 6.338, 6.146], [4.28, 2.982, 5.867], [5.845, 4.225, 12.453], [6.027, 9.98, 8.521], [9.657, 0.68, 8.201], [10.102, 3.147, 11.609], [5.428, 6.012, 7.761], [2.886, 7.628, 7.997], [1.308, 4.886, 8.284], [5.124, 3.772, 13.912], [1.834, 6.608, 10.315], [9.919, 5.189, 6.49], [6.599, 0.188, 9.84], [1.286, 5.174, 12.354], [6.574, 5.019, 8.398], [10.076, 2.051, 8.995], [5.82, 3.424, 6.074], [1.732, 3.133, 10.223], [6.934, 9.988, 11.285], [6.092, 2.745, 14.739], [2.417, 6.256, 11.823], [6.456, 7.503, 5.716], [3.359, 1.133, 10.467], [10.068, 5.32, 10.3], [7.07, 8.876, 7.93], [2.511, 7.464, 12.906], [5.101, 4.644, 11.084], [6.356, 5.097, 10.033], [10.273, 4.772, 11.857], [0.364, 3.742, 16.342], [9.252, 9.568, 10.934], [3.097, 2.569, 8.107], [2.08, 8.963, 5.911], [1.762, 10.338, 6.741], [2.645, 7.499, 6.392], [8.332, 1.097, 7.391], [2.472, 10.2, 8.185], [7.482, 9.965, 5.571], [10.321, 6.966, 8.44], [2.534, 9.142, 10.421], [4.007, 6.961, 5.703], [0.726, 5.962, 9.353], [2.429, 10.399, 12.754], [2.395, 1.121, 5.986], [9.512, 10.006, 9.361], [4.394, 3.485, 10.209], [0.201, 0.15, 7.071], [9.241, 6.435, 7.319], [7.943, 5.784, 8.011], [0.355, 2.294, 10.433], [3.154, 8.936, 8.919], [10.336, 8.85, 11.846], [3.167, 2.573, 9.72], [5.884, 4.93, 5.418], [5.63, 4.113, 21.565], [5.632, 7.614, 21.559], [8.157, 0.62, 21.76], [8.584, 5.904, 17.461], [8.154, 7.618, 21.756], [4.373, 0.613, 23.143], [3.165, 2.381, 18.307], [9.623, 4.116, 23.154], [2.903, 7.61, 21.75], [2.162, 9.736, 15.354], [3.818, 4.172, 19.105], [0.383, 0.626, 21.561], [6.738, 5.908, 19.914], [1.673, 5.886, 19.856], [4.375, 4.111, 23.148], [8.358, 2.186, 18.068], [2.988, 9.273, 17.196], [5.663, 2.365, 23.522], [9.698, 2.513, 19.529], [0.379, 4.114, 21.572], [9.623, 7.616, 23.143], [5.67, 6.59, 15.873], [0.416, 4.105, 19.522], [3.224, 2.359, 23.577], [9.413, 0.251, 18.316], [3.958, 1.287, 19.721], [0.415, 9.368, 23.506], [6.922, 2.301, 19.854], [1.792, 9.364, 22.038], [0.381, 7.612, 21.561], [2.907, 0.616, 21.752], [3.224, 9.361, 23.564], [9.691, 5.634, 19.235], [5.676, 0.693, 19.285], [5.85, 4.158, 19.193], [4.029, 7.938, 18.8], [8.474, 5.871, 23.576], [9.627, 0.617, 23.146], [5.634, 0.624, 21.563], [1.787, 2.364, 22.051], [9.406, 7.777, 18.036], [5.663, 9.364, 23.51], [1.117, 3.232, 15.044], [7.039, 5.866, 22.048], [0.524, 0.686, 19.383], [8.155, 4.117, 21.768], [1.139, 9.331, 19.934], [3.225, 5.866, 23.574], [5.908, 7.641, 19.204], [7.042, 9.368, 22.046], [1.668, 2.416, 19.91], [4.709, 10.371, 17.545], [5.421, 1.423, 16.126], [1.664, 7.733, 17.758], [4.372, 7.611, 23.138], [1.787, 5.861, 22.05], [8.476, 9.367, 23.574], [0.42, 7.508, 19.324], [0.414, 5.868, 23.522], [7.039, 2.367, 22.053], [6.885, 7.794, 17.407], [4.637, 0.335, 14.656], [6.644, 9.418, 19.828], [5.377, 2.486, 17.944], [7.634, 4.142, 17.978], [3.518, 2.196, 16.306], [4.029, 7.829, 16.0], [7.657, 6.032, 15.633], [8.475, 2.366, 23.582], [5.663, 5.865, 23.515], [0.415, 2.363, 23.525], [2.904, 4.112, 21.765], [5.197, 1.236, 13.054], [1.452, 3.888, 17.669], [5.7, 9.956, 12.264], [8.482, 9.351, 16.892], [0.895, 8.833, 13.776], [10.135, 5.21, 16.422], [7.197, 0.776, 17.066], [8.307, 6.315, 10.675], [4.31, 8.897, 13.835], [1.934, 0.556, 17.949], [9.73, 2.656, 16.759], [2.497, 1.628, 14.528], [8.212, 7.138, 13.889], [7.833, 8.548, 10.983], [6.162, 7.772, 14.238], [3.112, 6.018, 18.072], [5.304, 5.735, 17.754], [9.439, 8.612, 14.906]]}, "structure_after_r2SCAN": {"cell_angstrom": [10.5, 10.5, 29.0], "elements": "Si Si O O O O O Si O O Si O O O Si O O O Si O O Si Si O O O O Si O O O O Si O Si O Si O Si O O O O O Si O Si Si Si O O Si Si O O O O O O Si O O O O O Si O Si Si O Si O O O O Hf O Hf Hf Hf O O O O O O Hf Hf Hf O O O Hf Hf Hf O O O O O Hf O O O O Hf Hf O O Hf O Hf O O O Hf Hf O O O Hf Hf O O Hf O Hf Hf O Hf O Hf O O O O O O O O O O O O Li O O Y Y O O Li Y O O Y Y O O Y O O", "tags": "000111010100000011001001000110110001111011011111100000000101101100010110222122122112112112122112112122221111222212121212121111222122111111112222111111111111111111", "positions_angstrom": [[7.484, 8.54, 6.382], [7.099, 0.85, 6.371], [1.597, 6.34, 6.04], [5.01, 4.762, 14.72], [3.957, 5.578, 11.452], [8.397, 0.066, 11.689], [4.735, 9.194, 9.049], [2.288, 0.028, 11.105], [6.748, 2.186, 5.504], [0.818, 0.735, 10.901], [2.865, 2.581, 6.507], [6.34, 3.605, 7.615], [8.898, 7.745, 6.429], [1.711, 3.65, 6.07], [1.023, 4.974, 6.682], [5.766, 0.5, 7.271], [4.082, 2.592, 13.19], [9.077, 5.466, 12.468], [5.43, 6.338, 6.146], [4.28, 2.982, 5.867], [5.969, 4.114, 12.346], [6.027, 9.98, 8.521], [9.657, 0.68, 8.201], [10.093, 3.049, 11.581], [5.428, 6.012, 7.761], [2.886, 7.628, 7.997], [1.308, 4.886, 8.284], [5.306, 3.498, 13.756], [1.847, 6.543, 10.298], [9.919, 5.189, 6.49], [6.654, 0.166, 9.82], [1.28, 5.066, 12.294], [6.574, 5.019, 8.398], [10.076, 2.051, 8.995], [5.82, 3.424, 6.074], [1.762, 3.068, 10.236], [6.987, 9.836, 11.2], [6.331, 2.436, 14.451], [2.435, 6.116, 11.774], [6.456, 7.503, 5.716], [3.37, 1.056, 10.425], [10.076, 5.218, 10.236], [7.07, 8.876, 7.93], [2.565, 7.311, 12.849], [5.144, 4.539, 11.043], [6.372, 5.082, 10.014], [10.273, 4.664, 11.794], [0.64, 3.536, 16.025], [9.297, 9.431, 10.864], [3.097, 2.569, 8.107], [2.08, 8.963, 5.911], [1.762, 10.338, 6.741], [2.645, 7.499, 6.392], [8.332, 1.097, 7.391], [2.472, 10.2, 8.185], [7.482, 9.965, 5.571], [10.321, 6.966, 8.44], [2.517, 9.074, 10.397], [4.007, 6.961, 5.703], [0.714, 5.942, 9.345], [2.428, 10.282, 12.684], [2.395, 1.121, 5.986], [9.535, 9.972, 9.319], [4.46, 3.389, 10.146], [0.201, 0.15, 7.071], [9.241, 6.435, 7.319], [7.943, 5.784, 8.011], [0.379, 2.232, 10.421], [3.154, 8.936, 8.919], [10.366, 8.664, 11.752], [3.191, 2.511, 9.714], [5.884, 4.93, 5.418], [5.969, 3.774, 21.216], [5.971, 7.275, 21.209], [8.496, 0.281, 21.41], [8.83, 5.615, 17.153], [8.494, 7.279, 21.407], [4.712, 0.274, 22.793], [3.482, 2.089, 18.041], [9.962, 3.777, 22.805], [3.242, 7.271, 21.4], [2.432, 9.399, 15.177], [4.113, 3.877, 18.818], [0.722, 0.287, 21.212], [7.091, 5.589, 19.572], [1.962, 5.549, 19.526], [4.714, 3.772, 22.799], [8.676, 1.907, 17.786], [3.249, 8.948, 17.04], [6.002, 2.026, 23.173], [10.009, 2.191, 19.246], [0.718, 3.775, 21.222], [9.962, 7.278, 22.794], [5.903, 6.318, 15.634], [0.718, 3.789, 19.186], [3.563, 2.02, 23.228], [9.719, -0.029, 18.002], [4.27, 0.934, 19.395], [0.754, 9.029, 23.156], [7.257, 1.983, 19.525], [2.131, 9.025, 21.689], [0.72, 7.273, 21.212], [3.246, 0.278, 21.403], [3.564, 9.022, 23.214], [9.985, 5.284, 18.878], [6.01, 0.37, 18.975], [6.144, 3.854, 18.891], [4.256, 7.632, 18.549], [8.813, 5.532, 23.227], [9.966, 0.278, 22.797], [5.973, 0.285, 21.214], [2.127, 2.025, 21.702], [9.625, 7.466, 17.792], [6.002, 9.026, 23.161], [1.356, 3.025, 14.711], [7.378, 5.527, 21.698], [0.833, 0.369, 19.058], [8.494, 3.778, 21.419], [1.48, 9.001, 19.553], [3.564, 5.527, 23.225], [6.142, 7.297, 18.928], [7.381, 9.029, 21.697], [1.981, 2.103, 19.563], [4.992, 10.056, 17.25], [5.681, 1.136, 15.871], [1.898, 7.357, 17.432], [4.711, 7.272, 22.788], [2.126, 5.522, 21.701], [8.815, 9.028, 23.225], [0.691, 7.166, 19.006], [0.753, 5.529, 23.173], [7.378, 2.028, 21.704], [7.082, 7.504, 17.12], [4.8, 0.088, 14.447], [6.977, 9.075, 19.465], [5.657, 2.188, 17.679], [7.902, 3.835, 17.634], [3.828, 2.001, 16.05], [4.245, 7.514, 15.807], [7.889, 5.841, 15.329], [8.815, 2.027, 23.232], [6.002, 5.526, 23.165], [0.754, 2.024, 23.176], [3.243, 3.774, 21.416], [5.35, 0.996, 12.901], [1.754, 3.684, 17.323], [5.727, 9.719, 12.122], [8.648, 9.07, 16.731], [1.002, 8.689, 13.706], [10.373, 4.978, 16.068], [7.452, 0.512, 16.838], [8.27, 6.154, 10.596], [4.386, 8.633, 13.726], [2.23, 0.281, 17.616], [10.055, 2.421, 16.495], [2.711, 1.385, 14.373], [8.323, 7.099, 13.646], [7.881, 8.417, 10.83], [6.255, 7.502, 13.974], [3.354, 5.674, 17.716], [5.573, 5.466, 17.52], [9.566, 8.484, 14.756]]}, "run_times": ["melt and quench of 2 cells with the learned potential PET-MAD, 64 runs (162 atoms): 1,920 to 5,790 s each on 4 vCPUs (AMD EPYC, Intel Xeon).", "r²SCAN relaxation, 128 runs (162 atoms): 92 to 1,271 s each on 16 vCPUs (AMD EPYC, Intel Xeon).", "HSE06 single point, 4 runs (162 atoms): 438 to 804 s each on 16 vCPUs (AMD EPYC, Intel Xeon)."]}